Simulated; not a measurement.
{"formula": "NaTb(SO4)2·H2O", "space_group": "P3_121", "property": "surface energy and band edges", "of": {"face": "(1 1 -2 0)", "terminations": ["2 O, with 2 O at 0.11 Å and 2 O at 0.67 Å beneath it as cut", "3 O, with O2H2 at 0.15 Å beneath it as cut"]}, "method": {"name": "r²SCAN on a slab, with HSE06 for the band edges that are marked so", "program": "our DFT code", "known_error": "In our tests on ten faces, ionisation energies were on average 0.4 eV off in HSE06 and 0.8 in r²SCAN, and up to 1.1 and 1.7 too low (MgO), and seven faces' affinities 0.3 and 0.4 eV off on average, and up to 0.9 and 1.2; the surface energy is untested."}, "notes": ["The band edges are the crystal's own, and leave out the face's states in the gap, which either side may hold.", "The cut parts a slightly buckled plane of atoms, and a face that ends in the whole plane can have very different values.", "The cut breaks 6.0 Tb–O (2.37 to 2.40 Å) and 5.3 Na–O (2.37 to 2.41 Å) bonds per nm², besides 1.3 H···O (2.22 Å) hydrogen bonds, for the two new faces together.", "The slab's two sides differ, so its energy and stress are their means, and any pair of numbers is in the order of the terminations.", "The band edges leave out the 4f levels of Tb, which may really lie in the gap and set the ionisation energy or the affinity.", "The slab is bare and stoichiometric. A learned potential (PET-OMat) chose its cut and starting positions, from which r²SCAN relaxed it, with its middle held. A reconstruction may have been missed.", "The remaining notes are on the crystal's structure and ground state.", "Tb is calculated as trivalent, with its 4f electrons held in the core, so their moment and levels are left out. Its PAW file is pslibrary's, regenerated with an added f projector that was set by agreement with VASP.", "Tb's filled 4f level can really lie above the anions' bands, and narrow the gap greatly.", "The gap in r²SCAN is usually too narrow, unless a real 4f level lies inside it."], "caution": "Some of these results are doubtful; see the notes after them.", "structure": {"cell": {"a": 6.848, "c": 12.687}, "sites": [["Na", "3a", 0.4733, 0, "1/3"], ["Tb", "3b", 0.4369, 0, "5/6"], ["H", "6c", 0.0425, 0.9506, 0.5432], ["S", "6c", 0.014, 0.4567, 0.4074], ["O", "3b", 0.0878, 0, "5/6"], ["O", "6c", 0.126, 0.3846, 0.9947], ["O", "6c", 0.1274, 0.6209, 0.8503], ["O", "6c", 0.1332, 0.6485, 0.3339], ["O", "6c", 0.1725, 0.414, 0.4682]], "relaxed_in": "r²SCAN", "starting_structure": "a calculated one from the Materials Project", "slab": {"atoms": 270, "thickness_A": 20.5, "surface_cell": {"a": 11.86, "b": 12.69, "gamma": 90.0}}}, "values": {"mean_surface_energy_J_per_m2": 0.36, "ionisation_energy_eV": [8.02, 8.23], "electron_affinity_eV": [1.34, 1.55], "ionisation_energy_hse06_eV": [8.91, 9.12], "electron_affinity_hse06_eV": [1.04, 1.25], "filled_surface_states_above_valence_top_eV": 0.51, "empty_surface_states_below_conduction_bottom_eV": 0.14, "mean_tensile_surface_stress_averaged_over_directions_N_per_m": 0.6, "outer_atoms_move_out_from_slab_middle_A": [{"O": -0.03}, {"O": {"least": 0.02, "greatest": 0.15}}]}, "ground_state": {"method": "r²SCAN", "program": "our DFT code", "energy_above_hull_meV_per_atom": 0, "magnetic_order_without_4f_moments": "none"}, "notes_on_the_results": {"notes": ["The lowest of the face's empty states lies only 1.49 eV under the lower of the two vacuum levels. If it's on that side, it may reach well outside the face.", "The gap is wider than any in our tests, so the band edges may be off by more than in those.", "Another cut of this face gives 0.36 J/m², as the mean of its two sides."]}, "run_times": {"this_property": ["The learned potential PET-OMat, first guess at the structure, which DFT may not use (45 atoms): 14 s on 4 vCPUs (AMD EPYC).", "The learned potential PET-OMat, screening and relaxations of candidate slabs, 6 runs: from 8 s (at most 128 atoms) to 28 min (at most 200 atoms, 8 faces) on 16 vCPUs (AMD EPYC), summing to 61 min.", "Our DFT code, r²SCAN single point, 22 runs: from 16 s (90 atoms, 2 k-points, cell with vacuum) to 8.6 min (135 atoms, 32 k-points, cell with vacuum) on 16 vCPUs, summing to 50 min.", "Our DFT code, r²SCAN single point, 4 runs (45 atoms): from 76 s (32 k-points) to 1.7 min (30 k-points) on 4 vCPUs (Intel Xeon), summing to 5.9 min.", "Our DFT code, r²SCAN relaxation in a fixed cell, 8 runs (cell with vacuum): from 57 s (90 atoms, 6 k-points, 12 steps) to 8.4 min (270 atoms, 4 k-points, 9 steps) on 16 vCPUs, summing to 29 min.", "Our DFT code, r²SCAN single point with band energies, 4 runs (cell with vacuum): from 3.9 min (135 atoms, 6 k-points, bands at 17 k-points) to 13 min (270 atoms, 4 k-points, bands at 14 k-points) on 16 vCPUs (Intel Xeon), summing to 31 min.", "Our DFT code, r²SCAN single point with band energies (45 atoms, 18 k-points, bands at 1 k-point): 36 s on 4 vCPUs (Intel Xeon).", "Our DFT code, HSE06 single point with band energies (45 atoms, 18 k-points, bands at 1 k-point): 3.9 min on 16 vCPUs (Intel Xeon).", "Our DFT code, HSE06 single point, 2 runs (90 atoms, 2 k-points, cell with vacuum): 12 to 18 min each on 16 vCPUs.", "Our DFT code, HSE06 single point, 2 runs (180 atoms, 2 k-points, cell with vacuum): 1.7 to 2.1 h each on 32 vCPUs (Intel Xeon).", "Together these used 177 vCPU-hours.", "These runs were for 6 cuts of its faces together."]}}